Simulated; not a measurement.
{"material": "amorphous SiO₂/largely crystalline HfO₂ with an oxide layer of Dy, at 3.6×10¹⁴ cations/cm²", "family": "thinner and thicker dipole layers between amorphous silica and largely crystalline hafnia", "design": {"dopant": "Dy", "codopant": null, "share": 50, "cations": 4}, "added_cations_1e14_per_cm2": {"Dy": 3.63}, "method": "Learned potentials made this structure. NEP89 quenched the two films, and PET-MAD relaxed them, and then, with every mass set to 25 u, melted the middle of the stack at 5000 K, held it at 3200 K for 4.5 ps, cooled it to 1400 K in 9 ps and then to 100 K, and relaxed it. r²SCAN in our DFT code at 500 eV (PAW, Γ point, dipole correction) then relaxed it for up to 12 steps, towards 0.12 eV/Å. Atoms tagged 0 stayed where the potentials put them, and those tagged 2 moved as one body. The undoped stacks' and crystalline oxides' values were calculated beforehand in our DFT code, with the same PAW files. A threshold shift is the vacuum step of a blank, which is the same stack with a layer of HfO₂, less this stack's. The learned potential is poor for open 4f shells, so it melted Y in place of Dy, and only the DFT relaxation tells the two apart. There Dy is trivalent, with its 4f electrons held in the core, so their levels are left out of the gap. The blank's layer has as many cations as this one. What HSE06 adds to the blank is taken from a blank with eight. No cell was tested for whether bonds still join the silica to the hafnia.", "check_against_measurements": "At this dose the method failed its check. With La, Al and Y, mean shifts from the blank were 0.165 V off, where predicting no shift gives 0.166, though the three came out in the measured order. From the stack with no layer, which wasn't the check's zero, they were 0.05 V off. The measured values were interpolated or scaled from other doses, and the other elements and quantities are unchecked at this one. Measured with Dy alone, in other stacks: about −0.25 V from a 1 nm cap, of which an unknown share reached the interface (Van Elshocht et al., Journal of Vacuum Science and Technology B 27, 209, 2009).", "limits": "There is no silicon channel, gate metal or fixed charge, and the layer was put at the interface by hand. The potentials have no explicit long-range electrostatics. PET-MAD's energies favour large dipoles more than r²SCAN's do, so it probably exaggerates differences between layers. The slab's free faces can set its gap. The melt's height is fixed by an assumed volume for each oxide, which the added thickness mostly repeats.", "note": "This is one small glass. Its step scatters from glass to glass by 0.6 to 1.2 V, depending on the layer, so only the mean of many is a prediction. A state's shares are as our DFT code divides it among the atoms, and another division would give other shares.", "caution": "Some of these results are doubtful; see the notes after them.", "zero_of_the_shifts": "The blank only adds HfO₂ to HfO₂, which should shift nothing, yet its vacuum step lies 0.21 ± 0.05 V from that of the stack with no layer, for an unknown cause. So the zero of these shifts is unsure by about that much, and those from the blank were mostly more negative than the measured ones. This layer's mean shift is negative from the blank and positive from the stack with no layer, so the calculation doesn't show which way it moves a threshold.", "threshold_shift_of_all_cells_V": {"mean": -0.096, "standard_error": 0.072, "cells": 127, "mean_from_the_stack_with_no_layer": 0.116}, "r2SCAN": {"vacuum_step_hafnia_less_silica_eV": -1.991, "slab_gap_eV": 3.836, "highest_filled_state_shares": {"Si": 0.04, "O": 0.96, "Hf": 0.0, "Dy": 0.0}, "lowest_empty_state_shares": {"Si": 0.0, "O": 0.4, "Hf": 0.6, "Dy": 0.0}, "threshold_shift_V": 0.59, "largest_force_left_eV_per_angstrom": 0.123, "dopants": {"Dy": {"effective_coordination_number": 4.99, "oxygen_bond_angstrom": 2.27, "share_of_its_oxygens_on_Si": 0.53, "share_of_its_oxygens_on_Hf": 0.59}}, "Si_O_Si_bridges": 45, "oxygens_on_one_Si": 7, "O_O_bonds": 0}, "structure_from_the_learned_potentials": {"cell_angstrom": [10.5, 10.5, 28.0], "elements": "Si O O Si Si Si Si O O Si Si O Si O O O O O O Si O O Si O O O O Si O Si O Si O O O O O O Si O O O Si O Si O Si Si O Si O Si Si O O Si O O O O O O O Si O Si O O O O O O O O O Hf Hf Hf O O O Hf O Hf O Hf O Hf Hf Hf O O O Hf O O Hf Hf O O Hf Hf O O O Hf O O Hf O O Hf O O O O O Hf Hf O O Hf O O Hf O O Hf Hf O O O O O O O O O O O Hf O O O O Dy Dy Dy Dy O O O O O", "tags": "0001100000110101011101100110010111110111010011111000110111100100101010101212122222122221221121121121212111221112112121221122122221112112112111221111111111", "positions_angstrom": [[0.76, 0.581, 6.121], [4.452, 4.374, 8.287], [8.65, 3.185, 7.01], [0.776, 3.653, 13.161], [9.582, 4.636, 10.794], [4.683, 7.5, 6.821], [5.706, 1.906, 6.214], [0.191, 9.733, 6.828], [2.17, 0.05, 5.469], [8.631, 1.666, 6.421], [6.085, 6.468, 10.745], [4.573, 7.087, 10.59], [9.533, 9.768, 7.97], [7.399, 3.364, 16.942], [4.379, 6.017, 6.208], [0.403, 4.503, 11.779], [1.183, 1.844, 7.046], [1.283, 0.14, 11.423], [8.65, 3.401, 11.342], [7.535, 9.945, 12.412], [5.341, 3.475, 5.949], [5.634, 10.316, 9.801], [5.147, 3.679, 11.518], [3.704, 10.429, 7.724], [3.813, 7.754, 8.177], [3.758, 0.552, 12.383], [9.143, 6.21, 10.889], [9.352, 4.511, 7.614], [2.787, 3.875, 6.31], [8.57, 2.544, 12.7], [4.206, 8.718, 5.83], [6.038, 3.498, 14.314], [10.386, 9.662, 9.409], [4.986, 3.874, 13.132], [8.424, 0.891, 12.63], [6.023, 10.3, 12.178], [7.197, 1.58, 5.671], [6.645, 6.982, 12.154], [3.206, 4.364, 9.387], [6.073, 4.832, 10.843], [8.646, 0.603, 7.664], [3.69, 3.921, 10.848], [1.56, 3.396, 7.258], [2.054, 3.38, 8.803], [3.29, 7.313, 9.628], [9.975, 2.686, 13.543], [9.158, 7.549, 11.818], [2.163, 0.901, 12.598], [2.244, 8.449, 10.16], [7.62, 7.162, 7.969], [9.89, 1.242, 5.428], [4.726, 0.668, 8.754], [4.997, 0.717, 11.171], [1.892, 2.529, 12.749], [8.622, 8.436, 7.966], [0.911, 9.272, 10.624], [6.99, 6.856, 9.439], [3.864, 1.312, 9.974], [0.998, 4.781, 14.366], [9.582, 4.357, 9.21], [0.354, 4.46, 6.979], [0.233, 8.178, 11.737], [4.675, 0.869, 5.494], [4.265, 4.461, 6.663], [8.327, 8.91, 11.412], [3.661, 10.243, 6.098], [2.552, 5.865, 9.489], [8.454, 5.859, 7.385], [9.11, 6.989, 13.349], [5.608, 1.663, 7.831], [5.775, 2.199, 11.349], [6.298, 7.531, 7.082], [0.056, 6.724, 16.707], [6.646, 1.637, 22.57], [7.547, 6.976, 16.606], [5.208, 1.636, 21.044], [6.14, 1.724, 17.096], [10.463, 5.132, 21.04], [6.32, 10.385, 20.757], [9.09, 5.13, 22.508], [3.794, 6.892, 20.565], [10.458, 1.636, 21.041], [2.423, 5.34, 18.176], [5.205, 8.637, 21.05], [3.792, 10.389, 20.562], [7.793, 10.384, 22.142], [9.052, 3.376, 20.557], [3.658, 6.914, 18.522], [7.796, 6.884, 22.142], [7.796, 3.381, 22.14], [2.155, 3.237, 16.879], [7.494, 3.224, 13.65], [3.834, 8.641, 22.522], [0.831, 4.849, 16.994], [7.727, 5.247, 18.586], [9.046, 6.886, 20.557], [3.543, 10.374, 18.458], [8.725, 10.387, 18.439], [1.394, 8.636, 22.569], [10.244, 5.064, 18.762], [2.543, 6.886, 22.146], [8.746, 3.361, 18.446], [6.329, 3.384, 20.749], [10.174, 1.655, 18.96], [10.118, 3.218, 16.903], [3.544, 3.423, 18.455], [1.079, 3.384, 20.749], [6.651, 5.132, 22.57], [1.006, 1.655, 17.417], [4.819, 10.408, 16.863], [5.002, 6.843, 17.092], [2.545, 3.384, 22.143], [4.909, 3.49, 17.079], [2.446, 8.512, 18.303], [1.072, 6.886, 20.756], [4.948, 8.724, 18.88], [1.07, 10.387, 20.756], [8.895, 6.937, 18.258], [2.541, 10.387, 22.146], [9.086, 8.636, 22.512], [5.496, 8.514, 15.14], [6.138, 8.656, 17.052], [3.836, 1.636, 22.518], [3.801, 3.382, 20.561], [6.219, 5.123, 17.185], [6.321, 6.887, 20.758], [1.399, 5.133, 22.569], [10.457, 8.637, 21.042], [5.212, 5.133, 21.045], [10.218, 8.82, 15.162], [2.182, 0.04, 16.803], [10.21, 8.627, 18.686], [9.042, 10.387, 20.555], [4.905, 5.119, 18.971], [4.908, 1.615, 18.837], [6.646, 8.635, 22.572], [2.404, 1.614, 18.841], [7.681, 8.62, 18.54], [1.394, 1.639, 22.571], [7.633, 1.583, 18.654], [0.9, 8.824, 16.837], [10.125, 0.144, 16.92], [3.84, 5.135, 22.514], [9.086, 1.631, 22.515], [5.746, 2.11, 15.113], [0.642, 7.132, 14.148], [3.629, 9.806, 14.932], [9.069, 0.064, 14.925], [6.952, 7.093, 14.236], [1.835, 0.214, 14.02], [2.244, 8.104, 15.415], [6.211, 4.955, 15.101], [7.463, 10.444, 16.654], [7.735, 9.295, 13.885]]}, "structure_after_r2SCAN": {"cell_angstrom": [10.5, 10.5, 28.0], "elements": "Si O O Si Si Si Si O O Si Si O Si O O O O O O Si O O Si O O O O Si O Si O Si O O O O O O Si O O O Si O Si O Si Si O Si O Si Si O O Si O O O O O O O Si O Si O O O O O O O O O Hf Hf Hf O O O Hf O Hf O Hf O Hf Hf Hf O O O Hf O O Hf Hf O O Hf Hf O O O Hf O O Hf O O Hf O O O O O Hf Hf O O Hf O O Hf O O Hf Hf O O O O O O O O O O O Hf O O O O Dy Dy Dy Dy O O O O O", "tags": "0001100000110101011101100110010111110111010011111000110111100100101010101212122222122221221121121121212111221112112121221122122221112112112111221111111111", "positions_angstrom": [[0.76, 0.581, 6.121], [4.452, 4.374, 8.287], [8.65, 3.185, 7.01], [0.834, 3.724, 13.045], [9.622, 4.778, 10.742], [4.683, 7.5, 6.821], [5.706, 1.906, 6.214], [0.191, 9.733, 6.828], [2.17, 0.05, 5.469], [8.631, 1.666, 6.421], [6.081, 6.478, 10.71], [4.558, 7.093, 10.604], [9.533, 9.768, 7.97], [7.775, 3.448, 16.615], [4.379, 6.017, 6.208], [0.438, 4.668, 11.747], [1.183, 1.844, 7.046], [1.332, 0.25, 11.283], [8.682, 3.573, 11.287], [7.601, 10.04, 12.336], [5.341, 3.475, 5.949], [5.655, 10.345, 9.826], [5.13, 3.716, 11.483], [3.704, 10.429, 7.724], [3.813, 7.754, 8.177], [3.716, 0.554, 12.446], [9.24, 6.366, 10.714], [9.352, 4.511, 7.614], [2.787, 3.875, 6.31], [8.615, 2.63, 12.566], [4.206, 8.718, 5.83], [6.115, 3.574, 14.181], [10.4, 9.705, 9.377], [4.973, 3.942, 13.086], [8.478, 1.003, 12.364], [6.027, 10.347, 12.253], [7.197, 1.58, 5.671], [6.711, 7.017, 12.066], [3.194, 4.383, 9.365], [6.064, 4.846, 10.799], [8.646, 0.603, 7.664], [3.673, 3.942, 10.825], [1.56, 3.396, 7.258], [2.054, 3.38, 8.803], [3.293, 7.321, 9.619], [10.046, 2.726, 13.399], [9.203, 7.665, 11.697], [2.106, 1.003, 12.517], [2.283, 8.492, 10.137], [7.62, 7.162, 7.969], [9.89, 1.242, 5.428], [4.726, 0.668, 8.754], [5.006, 0.736, 11.176], [1.961, 2.643, 12.588], [8.622, 8.436, 7.966], [0.962, 9.354, 10.547], [6.97, 6.851, 9.412], [3.85, 1.284, 9.994], [1.133, 4.793, 14.281], [9.582, 4.357, 9.21], [0.354, 4.46, 6.979], [0.266, 8.328, 11.684], [4.675, 0.869, 5.494], [4.265, 4.461, 6.663], [8.312, 8.985, 11.278], [3.661, 10.243, 6.098], [2.536, 5.883, 9.483], [8.454, 5.859, 7.385], [9.234, 7.011, 13.188], [5.608, 1.663, 7.831], [5.746, 2.224, 11.348], [6.298, 7.531, 7.082], [0.499, 6.794, 16.356], [7.044, 1.722, 22.217], [7.948, 7.005, 16.318], [5.606, 1.721, 20.691], [6.531, 1.779, 16.824], [10.861, 5.216, 20.687], [6.718, 10.47, 20.404], [9.488, 5.215, 22.155], [4.192, 6.976, 20.212], [10.856, 1.72, 20.688], [2.835, 5.421, 17.761], [5.603, 8.722, 20.697], [4.19, 10.474, 20.209], [8.191, 10.469, 21.789], [9.45, 3.461, 20.204], [4.042, 6.987, 18.169], [8.194, 6.968, 21.789], [8.194, 3.466, 21.787], [2.554, 3.3, 16.505], [7.555, 3.313, 13.502], [4.232, 8.726, 22.169], [1.22, 4.89, 16.572], [8.143, 5.319, 18.304], [9.444, 6.971, 20.204], [3.924, 10.463, 18.115], [9.131, 10.473, 18.077], [1.792, 8.721, 22.216], [10.652, 5.135, 18.391], [2.941, 6.971, 21.794], [9.154, 3.441, 18.094], [6.727, 3.469, 20.396], [10.592, 1.718, 18.602], [10.503, 3.266, 16.546], [3.888, 3.529, 18.115], [1.477, 3.468, 20.396], [7.049, 5.217, 22.217], [1.404, 1.726, 17.037], [5.201, 10.488, 16.552], [5.417, 6.943, 16.783], [2.943, 3.468, 21.79], [5.305, 3.573, 16.838], [2.853, 8.583, 17.9], [1.47, 6.97, 20.403], [5.341, 8.821, 18.552], [1.468, 10.472, 20.403], [9.323, 7.001, 17.906], [2.939, 10.472, 21.793], [9.484, 8.721, 22.159], [5.777, 8.627, 14.887], [6.53, 8.801, 16.781], [4.234, 1.721, 22.165], [4.199, 3.467, 20.208], [6.606, 5.209, 16.952], [6.719, 6.972, 20.406], [1.797, 5.218, 22.216], [10.855, 8.721, 20.689], [5.61, 5.218, 20.692], [10.461, 8.787, 14.93], [2.605, 0.123, 16.433], [10.619, 8.716, 18.33], [9.44, 10.471, 20.202], [5.285, 5.228, 18.65], [5.307, 1.66, 18.523], [7.044, 8.72, 22.219], [2.793, 1.699, 18.477], [8.094, 8.687, 18.215], [1.792, 1.724, 22.218], [8.052, 1.682, 18.358], [1.3, 8.922, 16.462], [10.528, 0.222, 16.543], [4.238, 5.22, 22.161], [9.484, 1.715, 22.162], [5.86, 2.144, 14.909], [0.83, 7.158, 13.903], [4.053, 9.918, 14.58], [9.708, 0.169, 14.456], [7.175, 7.119, 14.108], [1.503, 0.433, 13.901], [2.556, 8.277, 14.925], [6.379, 5.047, 14.895], [7.815, 10.547, 16.411], [8.047, 9.43, 13.753]]}, "notes_on_the_results": {"known_limit": "Where our DFT code holds a lanthanide's 4f shell in the core, it uses pslibrary's PAW files with an added f projector. That projector was set by agreement with VASP, so a repeat in VASP isn't wholly independent. "}, "run_times": ["melt and quench of 2 cells with the learned potential PET-MAD, 64 runs (154 atoms): 2,453 to 8,651 s each on 4 vCPUs (AMD EPYC, Intel Xeon).", "r²SCAN relaxation in our DFT code, 128 runs (154 atoms): 119 to 1,497 s each on 16 vCPUs (AMD EPYC, Intel Xeon).", "HSE06 single point in our DFT code, 4 runs (154 atoms): 420 to 805 s each on 16 vCPUs (AMD EPYC, Intel Xeon)."]}